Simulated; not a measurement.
{"formula": "Cu2PO4", "space_group": "P-1", "property": "plasma frequency and Fermi velocity", "method": {"name": "r²SCAN", "program": "The DFT code and BoltzTraP2 26.3.1", "known_error": "In our tests on 28 metals, its plasma frequencies missed the measured ones by 13% in the median and were mostly too high, most of all in the magnets Fe and FeSn, at 1.7 and 2.6 times the measured."}, "notes": ["BoltzTraP2 interpolated the bands from 976 irreducible k-points. The sums over the Fermi surface are at 300 K, without spin–orbit coupling. The plasma frequency is Drude's, unscreened. All electrons are taken to have one mean free path λ, which isn't calculated. Correlations that make electrons heavier are left out.", "These are the figures of the magnetic order that is given, and can change much with that order.", "The remaining notes are on the crystal's structure and ground state.", "r²SCAN binds monovalent Cu in oxides too weakly against divalent Cu and the metal, by about 0.1 eV for each Cu atom in our test against measurement. So it makes Cu₂O unstable against CuO and Cu, though the real one is stable.", "Without a U, r²SCAN can turn an insulating oxide or halide with moments into a metal.", "r²SCAN can give a metal moments that are too large, or that the real one lacks, and can choose the wrong order."], "values": {"plasma_frequency_eV": 0.71, "rms_fermi_velocity_1e5_m_per_s": 1.14, "resistivity_times_mean_free_path_1e-16_ohm_m2": 129, "lowest_plasma_frequency_eV": 0.44, "highest_plasma_frequency_eV": 0.93, "resistivity_times_mean_free_path_along_best_axis_1e-16_ohm_m2": 67.0, "resistivity_times_mean_free_path_along_worst_axis_1e-16_ohm_m2": 312, "spin_polarisation_of_current_percent": 18}, "structure": {"cell": {"a": 5.999, "b": 6.2, "c": 9.27, "alpha": 74.13, "beta": 84.31, "gamma": 79.59}, "sites": [["Cu", "2i", 0.026, 0.1162, 0.2286], ["Cu", "2i", 0.192, 0.3272, 0.4709], ["Cu", "2i", 0.4356, 0.1856, 0.8485], ["Cu", "2i", 0.4515, 0.6164, 0.8666], ["P", "2i", 0.1209, 0.6989, 0.1164], ["P", "2i", 0.2901, 0.805, 0.5019], ["O", "2i", 0.1245, 0.2561, 0.8305], ["O", "2i", 0.1337, 0.6453, 0.4783], ["O", "2i", 0.151, 0.7132, 0.9452], ["O", "2i", 0.1947, 0.0495, 0.4091], ["O", "2i", 0.2416, 0.4608, 0.1996], ["O", "2i", 0.245, 0.885, 0.1451], ["O", "2i", 0.2783, 0.8024, 0.6685], ["O", "2i", 0.4731, 0.2619, 0.5614]], "relaxed_in": "r²SCAN", "starting_structure": "a calculated one from the Materials Project"}, "ground_state": {"method": "r²SCAN", "program": "dft", "energy_above_hull_meV_per_atom": 24, "magnetic_order": "ferrimagnetic", "kind_of_order_is_decided_in_this_method": false}, "notes_on_the_results": {"notes": ["The plasma frequency is 0.93 eV at 43° from the normal to the bc plane, 0.68 at 28° from b and 0.44 at 28° from the normal to the ab plane, with a root mean square of 0.71.", "The resistivity times λ is 67.0 × 10⁻¹⁶ Ω m² at 47° from the normal to the bc plane, 193 at 21° from b and 312 at 41° from the normal to the ab plane, with a harmonic mean of 129.", "The mean plasma frequency is 0.55 eV for the majority spin and 0.46 eV for the minority spin, which add in squares. In these sums the two spins have 0.03 and 0.14 states per eV and atom, with root-mean-square velocities of 1.96 and 0.81 × 10⁵ m/s. With one relaxation time, the current's spin polarisation is 18%, in favour of the majority spin.", "The remaining notes are on the crystal's structure and ground state.", "The ground state's Fermi level lies about 0.8 eV below a gap of about 0.9 eV, with 4 holes between them for every 28 atoms."]}, "run_times": {"this_property": ["r²SCAN single point with band energies, 7 runs (28 atoms, 320 k-points, spin-polarised): from 2.0 min (bands at 141 k-points) to 2.7 min (bands at 320 k-points) on 16 vCPUs (AMD EPYC), summing to 15 min.", "BoltzTraP2, band interpolation and Boltzmann transport, 3 runs (28 atoms, 8 bands): from 3 s (141 irreducible k-points) to 6 s (976 irreducible k-points) on 4 vCPUs (AMD EPYC), summing to 12 s.", "Together these used 4.0 vCPU-hours."]}}